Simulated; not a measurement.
{"what": "The passage of one Nb atom through monolayer 1H-WSe₂ with no defect.", "series": ["Metals through monolayer 1H-WSe₂ with no defect (the metal changes)", "Nb through openings in monolayer 1H-WSe₂ (the opening changes)", "Nb through sheets with no defect (the sheet changes)"], "method": "Plane-wave PAW DFT in our DFT code, with a smooth cutoff about 450 eV, Gaussian smearing of 0.01 eV, a dipole correction and a search for lower electronic states at each minimum and top. Structures, and every value that names no other method, are from r²SCAN+rVV10 on Γ alone, at its own lattice constant. The values of HSE06+rVV10, rev-vdW-DF2, RPBE are single points at those structures, and not their own minima or saddles. HSE06's rVV10 has our DFT code's own fitted damping. RPBE has no dispersion. Each value under energies includes the change that r²SCAN+rVV10 gave on a Γ-centred 3×3 k-mesh. The periodic cell is neutral, with one guest, and the sheet free-standing, with no substrate, metal film or field. Energies are static, with no zero-point or thermal terms, and with collinear spin and no spin–orbit coupling.", "search": "The learned potential PET-MAD-S 1.6 proposed the structures: it dropped the atom on up to ten spots of each face (or of one, where they're alike) and put it at 16 random places in the sheet, all within 2.5 Å of the cell's middle, and relaxed 6 ways through, of which 2 had their minima relaxed in DFT. The minima and tops given here were then relaxed in r²SCAN+rVV10, with every atom free and the cell fixed, the tops by a climbing elastic band. The atom was also dropped on any of the usual sites that those lacked in r²SCAN+rVV10 itself. The path is the lowest over all those hops, which may be joined through copies by symmetry. Hops that looked far lower than the highest weren't climbed. No path was tried on which the atom stays behind in place of one of the sheet's, so a lower route may exist.", "lab_check": "The barriers are unchecked, as we found no measured one for a metal's passage through a known opening. Against related measurements, mostly on supported sheets or bulk crystals, r²SCAN+rVV10 missed two of our marks. Taking a top under the free atom's energy plus 0.3 eV as passable, it gave 4 of 5 reported outcomes (3 of them inferred with DFT's help), but not the only one that was blocked, Au at bilayer silica. For K on graphene it gave a binding 46% (0.46 eV) stronger, and a height just over 7% lower, than those on graphite, against marks of 25% and 7%. It met our marks on 6 bond lengths in graphene's holes (1.2% off on average; 4 are EXAFS fits of N-doped carbon powders) and on adatoms' sites and magnetism (5 of 6 right, but not Co's site).", "known_errors": "The search can miss a lower path or minimum. A second one, with other random starts and twice the effort, moved 5 of 58 random cases' barriers by over 0.1 eV: one down by 0.4 eV (53%), and four up by 8 to 14%. Another learned potential led DFT to a barrier over 0.1 eV lower in 2 of 27 (by 4 to 5%), and to such a deeper minimum in 1 of 28 (by 7% of its binding). Cells about twice as large moved 10 barriers by 0.05 eV on average (1.5% of their mean, but 45% of the smallest), and their binding energies by up to 7%, though the cases that depend most on the k-mesh weren't among them. In 4 cases VASP, on the same structures, differed by up to 0.02 eV in the barrier (at most 8%) and up to 0.13 eV in the binding energy (29% of that one).", "definitions": "A minimum counts if the guest has pulled none of the sheet's atoms from its place, or else only where no other was found. A landing is the lowest such one that an atom dropped from that side relaxed into, which can lie within the sheet, or at which the proposed paths stopped at over 2.2 Å from the middle on that side, if the way from there has the same top. A barrier is the path's top over that landing, so it leaves out the energy to get away again afterwards. The binding energy is the free atom's and the empty sheet's, less that of the deepest minimum that counts, which needn't lie on the path. A height is over the sheet's middle plane, as that lies about the atom. The solid metal is bcc Nb.", "empty_sheet": {"cell": "W27Se54", "unstrained_lattice_constant_A": 3.299, "faces_are_alike": true, "widest_straight_channel_radius_to_the_nuclei_A": 1.9, "cell_moment_muB": {"r²SCAN+rVV10": 0.0, "HSE06+rVV10": 0.0, "rev-vdW-DF2": 0.0, "RPBE": 0.0}, "highest_filled_and_lowest_empty_level_from_the_upper_vacuum_eV": {"r²SCAN+rVV10": [-5.34, -3.64], "HSE06+rVV10": [-5.56, -3.5]}}, "free_atom_moment_muB": {"r²SCAN+rVV10": 5.0, "HSE06+rVV10": 5.0, "rev-vdW-DF2": 5.0, "RPBE": 5.0}, "outcome": "A trap lies on the path, out of which the atom has to climb about 2.9 eV in r²SCAN+rVV10, more than the barrier from above. In r²SCAN+rVV10 the cell's moment is 5 μB at the upper landing and 1 at the top, so the barrier assumes that the spin changes freely on the way. In its deepest minimum the guest has opened a bond of the sheet, and pushed one W 1.6 Å from its site. That minimum still counts, as each atom keeps at least half of its bonds.", "energies": {"barrier_from_above_eV": {"r²SCAN+rVV10": 0.86, "HSE06+rVV10": 0.89, "rev-vdW-DF2": 0.52, "RPBE": 0.75}, "binding_energy_eV": {"r²SCAN+rVV10": 2.14, "HSE06+rVV10": 2.61, "rev-vdW-DF2": 2.53, "RPBE": 1.23}, "top_over_the_free_atom_eV": {"r²SCAN+rVV10": -0.84, "HSE06+rVV10": -0.87, "rev-vdW-DF2": -1.46, "RPBE": -0.48}, "top_over_the_deepest_minimum_eV": {"r²SCAN+rVV10": 1.3, "HSE06+rVV10": 1.74, "rev-vdW-DF2": 1.07, "RPBE": 0.75}, "deepest_minimum_over_the_solid_metal_eV": {"r²SCAN+rVV10": 4.62}, "top_over_the_solid_metal_eV": {"r²SCAN+rVV10": 5.92}}, "agreement": {"barrier_from_above": "The 4 functionals span 0.37 eV (43% of r²SCAN+rVV10's value), and agree on the sign.", "binding_energy": "The 4 functionals span 1.38 eV (64% of r²SCAN+rVV10's value), and agree on the sign.", "top_over_the_free_atom": "The 4 functionals span 0.98 eV (117% of r²SCAN+rVV10's value), and agree on the sign."}, "landing_from_above": {"height_A": 3.17, "nearest_neighbours_A": {"Se": [2.54, 2.54, 2.54], "W": [3.14]}, "guest_hirshfeld_moment_muB": 3.11, "guest_bader_charge_e": 0.78, "largest_move_of_a_sheet_atom_A": 0.17, "cell_moment_muB": {"r²SCAN+rVV10": 5.0, "HSE06+rVV10": 5.0, "rev-vdW-DF2": 5.0, "RPBE": 5.0}, "highest_filled_and_lowest_empty_level_from_the_upper_vacuum_eV": {"r²SCAN+rVV10": [-4.07, -3.4], "HSE06+rVV10": [-4.24, -3.23]}}, "deepest_minimum": {"height_A": 0.0, "nearest_neighbours_A": {"Se": [2.52, 2.52, 2.65, 2.65, 2.74, 2.74], "W": [2.55, 2.61, 2.69]}, "guest_hirshfeld_moment_muB": 0.18, "guest_bader_charge_e": 1.27, "sheet_bonds_opened": ["Se–W from 2.53 to 4.13 Å", "Se–W from 2.53 to 4.13 Å"], "sheet_bonds_made": ["Se–W from 4.16 to 2.66 Å", "Se–W from 4.16 to 2.66 Å"], "largest_move_of_a_sheet_atom_A": 1.57, "cell_moment_muB": {"r²SCAN+rVV10": 1.0, "HSE06+rVV10": 1.0, "rev-vdW-DF2": 1.0, "RPBE": 1.0}, "highest_filled_and_lowest_empty_level_from_the_upper_vacuum_eV": {"r²SCAN+rVV10": [-4.73, -4.21], "HSE06+rVV10": [-4.98, -4.12]}}, "top_of_the_path": {"height_A": 2.46, "nearest_neighbours_A": {"Se": [2.4, 2.44, 2.47], "W": [2.58]}, "guest_hirshfeld_moment_muB": 0.89, "guest_bader_charge_e": 0.99, "sheet_bonds_opened": ["Se–W from 2.53 to 3.42 Å"], "largest_move_of_a_sheet_atom_A": 0.77, "cell_moment_muB": {"r²SCAN+rVV10": 1.0, "HSE06+rVV10": 1.0, "rev-vdW-DF2": 1.0, "RPBE": 1.0}, "highest_filled_and_lowest_empty_level_from_the_upper_vacuum_eV": {"r²SCAN+rVV10": [-4.31, -3.82], "HSE06+rVV10": [-4.52, -3.62]}, "energy_of_bending_the_sheet_alone_eV": 3.19}, "lower_minimum_with_an_atom_of_the_sheet_out_of_its_place": {"under_the_deepest_that_counts_eV": 1.54, "height_A": 2.08, "from_the_axis_A": 1.18, "nearest_neighbours_A": {"Se": [2.32, 2.67, 2.67], "W": [2.7, 2.7, 3.19]}, "sheet_bonds_opened": ["Se–W from 2.53 to 4.62 Å", "Se–W from 2.53 to 4.62 Å", "Se–W from 2.53 to 4.11 Å"]}, "path": {"about": "From above to below, in r²SCAN+rVV10, without the finer mesh. Energies count from the landing from above, and the images' include the smearing's entropy.", "steps": [{"minimum_eV": 0.0, "height_A": 3.17, "nearest_neighbours_A": {"Se": [2.54, 2.54, 2.54], "W": [3.14]}}, {"hop": "climbed", "top_eV": 0.83, "images_height_A": [3.17, 2.46, 1.83, 1.84, 1.73], "images_eV": [0.0, 0.83, 0.34, 0.52, 0.14], "images_cell_moment_muB": [5.0, 1.0, 1.0, 1.0, 1.0], "its_dips_relaxed": [{"minimum_eV": 0.13, "height_A": 1.73, "nearest_neighbours_A": {"W": [2.41, 3.02, 3.02], "Se": [2.43, 2.43, 2.71, 2.73]}}]}, {"minimum_eV": 0.14, "height_A": 1.73, "nearest_neighbours_A": {"W": [2.41, 3.02, 3.02], "Se": [2.43, 2.43, 2.71, 2.73]}}, {"hop": "climbed", "top_eV": 0.66, "images_height_A": [1.73, 1.33, 1.09, 1.08, 1.86, 1.1], "images_eV": [0.14, 0.66, 0.35, -0.56, -1.66, -0.89], "images_cell_moment_muB": [1.0, 1.0, 1.0, 1.0, 1.0, 1.0], "its_dips_relaxed": [{"minimum_eV": -2.09, "height_A": 2.08, "nearest_neighbours_A": {"Se": [2.32, 2.67, 2.67], "W": [2.7, 2.7, 3.19]}}]}, {"minimum_eV": -0.89, "height_A": 1.1, "nearest_neighbours_A": {"Se": [2.38, 2.64, 2.64, 2.7], "W": [2.57, 2.57, 3.05, 3.29]}}, {"hop": "a copy of another by symmetry", "top_eV": 0.13, "images_height_A": [1.1, 1.09, 0.72, 0.46, 0.2, -0.0], "images_eV": [-0.89, -0.37, -0.11, 0.13, -0.27, -0.54], "images_cell_moment_muB": [1.0, 1.0, 1.0, 1.0, 1.0, 1.0]}, {"minimum_eV": -0.54, "height_A": 0.0, "nearest_neighbours_A": {"Se": [2.52, 2.52, 2.65, 2.65, 2.74, 2.74], "W": [2.55, 2.61, 2.69]}}, {"hop": "climbed", "top_eV": 0.13, "images_height_A": [0.0, -0.2, -0.46, -0.72, -1.09, -1.1], "images_eV": [-0.54, -0.27, 0.13, -0.11, -0.37, -0.89], "images_cell_moment_muB": [1.0, 1.0, 1.0, 1.0, 1.0, 1.0]}, {"minimum_eV": -0.89, "height_A": -1.1, "nearest_neighbours_A": {"Se": [2.38, 2.64, 2.64, 2.7], "W": [2.57, 2.57, 3.05, 3.29]}}, {"hop": "a copy of another by symmetry", "top_eV": 0.66, "images_height_A": [-1.1, -1.86, -1.08, -1.09, -1.33, -1.73], "images_eV": [-0.89, -1.66, -0.56, 0.35, 0.66, 0.14], "images_cell_moment_muB": [1.0, 1.0, 1.0, 1.0, 1.0, 1.0], "its_dips_relaxed": [{"minimum_eV": -2.09, "height_A": -2.08, "nearest_neighbours_A": {"Se": [2.32, 2.67, 2.67], "W": [2.7, 2.7, 3.19]}}]}, {"minimum_eV": 0.14, "height_A": -1.73, "nearest_neighbours_A": {"W": [2.41, 3.02, 3.02], "Se": [2.43, 2.43, 2.71, 2.73]}}, {"hop": "a copy of another by symmetry", "top_eV": 0.83, "images_height_A": [-1.73, -1.84, -1.83, -2.46, -3.17], "images_eV": [0.14, 0.52, 0.34, 0.83, 0.0], "images_cell_moment_muB": [1.0, 1.0, 1.0, 1.0, 5.0], "its_dips_relaxed": [{"minimum_eV": 0.13, "height_A": -1.73, "nearest_neighbours_A": {"W": [2.41, 3.02, 3.02], "Se": [2.43, 2.43, 2.71, 2.73]}}]}, {"minimum_eV": 0.0, "height_A": -3.17, "nearest_neighbours_A": {"Se": [2.54, 2.54, 2.54], "W": [3.14]}}], "higher_paths_tops_eV": [0.96, 1.21]}, "structures": {"about": "Cartesian positions in Å, from r²SCAN+rVV10, of the guest and of 24 of the sheet's atoms about its way.", "cell": [[14.846, 8.572, 0.0], [-14.846, 8.572, 0.0], [0.0, 0.0, 17.0]], "empty": ["W 3.30 1.90 0.00", "W 0.00 1.90 0.00", "Se 1.65 0.95 1.67", "Se 1.65 0.95 -1.67", "Se 0.00 3.81 1.67", "Se 0.00 3.81 -1.67", "W -3.30 -3.81 0.00", "Se -1.65 -4.76 1.67", "Se -1.65 -4.76 -1.67", "W 0.00 -3.81 0.00", "W -1.65 -0.95 0.00", "Se 0.00 -1.90 1.67", "Se 0.00 -1.90 -1.67", "W 1.65 -0.95 0.00", "Se 3.30 -1.90 1.67", "Se 3.30 -1.90 -1.67", "W -4.95 -0.95 0.00", "Se -3.30 -1.90 1.67", "Se -3.30 -1.90 -1.67", "Se -4.95 0.95 1.67", "Se -4.95 0.95 -1.67", "W -3.30 1.90 0.00", "Se -1.65 0.95 1.67", "Se -1.65 0.95 -1.67"], "landing_from_above": ["Nb -1.65 -0.95 3.27", "W 3.30 1.91 -0.01", "W 0.03 1.92 0.02", "Se 1.67 0.97 1.69", "Se 1.65 0.95 -1.66", "Se 0.01 3.84 1.67", "Se 0.00 3.80 -1.67", "W -3.29 -3.84 0.02", "Se -1.65 -4.79 1.69", "Se -1.65 -4.76 -1.66", "W 0.00 -3.84 0.02", "W -1.65 -0.95 0.13", "Se 0.12 -1.97 1.76", "Se -0.03 -1.89 -1.58", "W 1.67 -0.93 0.02", "Se 3.33 -1.91 1.67", "Se 3.29 -1.90 -1.67", "W -4.97 -0.93 0.02", "Se -3.42 -1.97 1.76", "Se -3.27 -1.89 -1.58", "Se -4.97 0.97 1.69", "Se -4.95 0.95 -1.66", "W -3.33 1.92 0.02", "Se -1.65 1.09 1.76", "Se -1.65 0.92 -1.58"], "deepest_minimum": ["Nb 0.33 -0.32 0.00", "W 3.27 2.34 0.00", "W 0.03 2.28 0.00", "Se 1.67 1.20 1.71", "Se 1.67 1.20 -1.71", "Se 0.00 4.01 1.75", "Se 0.00 4.01 -1.76", "W -3.46 -3.88 0.00", "Se -1.76 -4.82 1.66", "Se -1.76 -4.82 -1.66", "W -0.08 -3.91 0.00", "W -2.03 -1.28 0.00", "Se -0.23 -2.06 1.73", "Se -0.23 -2.06 -1.73", "W 3.02 -0.20 0.00", "Se 3.44 -1.99 1.68", "Se 3.44 -1.99 -1.68", "W -5.03 -1.04 0.00", "Se -3.54 -2.05 1.78", "Se -3.54 -2.05 -1.78", "Se -4.92 0.89 1.67", "Se -4.92 0.89 -1.67", "W -3.28 1.85 0.00", "Se -1.57 0.85 1.58", "Se -1.57 0.85 -1.58"], "top_of_the_path": ["Nb -1.55 -1.18 2.61", "W 3.30 1.91 -0.01", "W 0.01 1.91 0.02", "Se 1.68 0.98 1.71", "Se 1.63 0.90 -1.62", "Se 0.02 3.86 1.64", "Se 0.01 3.80 -1.67", "W -3.34 -3.87 0.12", "Se -1.67 -4.81 1.80", "Se -1.63 -4.71 -1.53", "W 0.03 -3.86 0.19", "W -1.77 -0.72 0.08", "Se 0.58 -2.15 2.11", "Se -0.07 -1.88 -1.38", "W 1.74 -0.96 0.11", "Se 3.47 -1.92 1.69", "Se 3.28 -1.91 -1.65", "W -5.02 -0.94 0.00", "Se -3.72 -2.06 1.90", "Se -3.28 -1.92 -1.54", "Se -4.99 0.98 1.66", "Se -4.95 0.95 -1.70", "W -3.33 1.90 -0.03", "Se -1.65 1.14 1.78", "Se -1.64 1.04 -1.70"]}, "run_times": ["relaxation with r²SCAN+rVV10 in our DFT code (3 atoms): 8 s on 8 vCPUs (AMD EPYC).", "starting structures, relaxed by the learned potential PET-MAD-S 1.6 (81 atoms): 38 s on 4 vCPUs (AMD EPYC).", "r²SCAN+rVV10 relaxations in our DFT code, with searches for lower electronic states, 19 runs (81 to 82 atoms): 138 to 2,387 s each on 16 vCPUs (AMD EPYC).", "a search for resting places and paths, by the learned potential PET-MAD-S 1.6 (82 atoms): 1,715 s on 8 vCPUs (AMD EPYC).", "r²SCAN+rVV10 climbing elastic band in our DFT code, with a search for lower electronic states at its top, 11 runs (82 atoms): 1,195 to 3,127 s each on 16 vCPUs (AMD EPYC).", "single points in our DFT code, with searches for lower electronic states, by r²SCAN+rVV10, rev-vdW-DF2, RPBE, 5 runs (1 to 82 atoms): 61 to 1,603 s each on 16 vCPUs (AMD EPYC).", "HSE06+rVV10 single point in our DFT code, started from r²SCAN+rVV10's, with searches for lower electronic states, 4 runs (1 to 82 atoms): 25 to 82 s each on one H200.", "single points in our DFT code, with searches for lower electronic states, by r²SCAN+rVV10 (81 atoms): 236 s on 16 vCPUs (AMD EPYC).", "HSE06+rVV10 single point in our DFT code, started from r²SCAN+rVV10's, with searches for lower electronic states (81 atoms): 42 s on one H100.", "r²SCAN+rVV10 relaxation of the solid metal in our DFT code (1 atoms): 9 s on 8 vCPUs (AMD EPYC)."]}